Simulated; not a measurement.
{"material": "amorphous SiO₂/largely crystalline HfO₂ with an oxide layer of 75% P and 25% Po", "family": "dipole layers between amorphous silica and largely crystalline hafnia", "design": {"dopant": "P", "codopant": "Po", "share": 25}, "added_cations_1e14_per_cm2": {"P": 5.44, "Po": 1.81}, "method": "Learned potentials made this structure. NEP89 quenched the two films, and PET-MAD relaxed them, and then, with every mass set to 25 u, melted the middle of the stack at 5000 K, held it at 3200 K for 4.5 ps, cooled it to 1400 K in 9 ps and then to 100 K, and relaxed it. r²SCAN at 500 eV (PAW, Γ point, dipole correction) then relaxed it for up to 12 steps, towards 0.12 eV/Å. Atoms tagged 0 stayed where the potentials put them, and those tagged 2 moved as one body. The undoped stacks' and crystalline oxides' values were calculated beforehand in the DFT code, with the same PAW files. A threshold shift is the vacuum step of a blank, which is the same stack with a layer of HfO₂, less this stack's. In trials with P alone, no chain of bonds joined the silica to the hafnia in 3 of 16 cells. The shift of such a cell is that of two separate faces with the oxide between them, and not of a bonded gate stack.", "check_against_measurements": "This method missed its check: for six elements, differences between mean shifts were 0.32 V off, where 0.25 was allowed and predicting no change gives 0.44. That supports a large change's direction, and not its size. The other quantities are unchecked. No measured shift was compared for P. No measured shift was compared for Po.", "limits": "There is no silicon channel, gate metal or fixed charge, and the layer was put at the interface by hand. The potentials have no explicit long-range electrostatics. PET-MAD's energies favour large dipoles more than r²SCAN's do, so it probably exaggerates differences between layers. The slab's free faces can set its gap. The melt's height is fixed by an assumed volume for each oxide, which the added thickness mostly repeats.", "note": "This is one small glass. Its step scatters from glass to glass by 0.6 to 1.2 V, depending on the layer, so only the mean of many is a prediction. A state's shares are as the DFT code divides it among the atoms, and another division would give other shares.", "zero_of_the_shifts": "The blank only adds HfO₂ to HfO₂, which should shift nothing, yet its vacuum step lies 0.26 ± 0.05 V from that of the stack with no layer, for an unknown cause. So the zero of these shifts is unsure by about that much, and those from the blank were mostly more negative than the measured ones.", "threshold_shift_of_all_cells_V": {"mean": -1.216, "standard_error": 0.086, "cells": 121, "mean_from_the_stack_with_no_layer": -0.967}, "r2SCAN": {"vacuum_step_hafnia_less_silica_eV": -0.24, "slab_gap_eV": 2.796, "highest_filled_state_shares": {"O": 0.95, "Si": 0.0, "Hf": 0.05, "P": 0.0, "Po": 0.0}, "lowest_empty_state_shares": {"O": 0.43, "Si": 0.01, "Hf": 0.01, "P": 0.02, "Po": 0.53}, "threshold_shift_V": -1.435, "largest_force_left_eV_per_angstrom": 0.082, "dopants": {"P": {"effective_coordination_number": 3.92, "oxygen_bond_angstrom": 1.538, "share_of_its_oxygens_on_Si": 0.09, "share_of_its_oxygens_on_Hf": 0.61}, "Po": {"effective_coordination_number": 3.71, "oxygen_bond_angstrom": 2.076, "share_of_its_oxygens_on_Si": 0.25, "share_of_its_oxygens_on_Hf": 0.25}}, "Si_O_Si_bridges": 46, "oxygens_on_one_Si": 4, "O_O_bonds": 0}, "structure_from_the_learned_potentials": {"cell_angstrom": [10.5, 10.5, 31.0], "elements": "O O O Si O O O Si Si Si O O O O Si O O O O O O O O O O Si Si O O O Si Si O Si O O Si O O O Si Si Si O Si O O Si O O O O O O O O Si O Si O O Si Si O Si O Si Si O Si O O O Hf O O Hf O O Hf O O O Hf O O Hf Hf Hf O O Hf Hf O O O Hf Hf O O O O O O O Hf O Hf Hf Hf O O O O O O O Hf O O Hf O O Hf O Hf O O O Hf Hf O Hf O O O O O O O O Hf Hf O P P O Po O O O O O O O O P O O O P O P P Po O O O O O O", "tags": "100111011010110110000010100110101110001000001010011100100010110000110111221221111112122221112211212222122111121212221111221121111111212112222121111111111111111111111111111", "positions_angstrom": [[0.99, 2.092, 10.528], [8.244, 7.063, 5.454], [1.873, 1.411, 7.273], [2.257, 6.694, 11.991], [2.314, 8.231, 12.501], [2.498, 6.418, 10.428], [1.326, 9.439, 7.542], [7.174, 6.304, 11.296], [9.969, 2.544, 9.951], [7.905, 9.722, 8.75], [9.759, 6.329, 14.35], [9.821, 8.393, 6.732], [6.543, 7.794, 11.52], [4.368, 3.655, 13.388], [4.308, 3.884, 6.663], [0.794, 6.081, 12.295], [5.677, 2.415, 10.358], [9.495, 9.501, 9.079], [7.973, 9.884, 5.539], [5.726, 4.216, 5.939], [7.394, 2.097, 5.806], [3.8, 10.243, 7.768], [10.138, 0.886, 15.116], [7.485, 3.846, 7.856], [7.402, 5.83, 9.74], [7.238, 3.66, 6.243], [0.405, 1.994, 7.023], [3.49, 5.936, 12.726], [8.632, 6.348, 11.996], [1.698, 5.361, 8.009], [5.128, 1.334, 11.52], [2.68, 9.256, 8.39], [3.978, 4.229, 10.794], [2.044, 0.832, 10.906], [8.779, 1.747, 10.781], [7.784, 0.582, 7.869], [1.443, 4.853, 6.479], [3.001, 4.612, 5.968], [6.074, 5.312, 12.031], [8.394, 4.509, 5.464], [8.338, 4.94, 8.714], [3.43, 1.327, 7.663], [1.965, 6.646, 8.948], [0.536, 7.417, 9.006], [6.633, 9.394, 11.432], [4.382, 4.26, 8.266], [9.383, 4.096, 9.752], [0.031, 8.687, 8.135], [7.431, 8.528, 7.711], [2.343, 10.091, 9.827], [3.462, 1.42, 11.6], [6.44, 1.752, 12.489], [0.649, 3.451, 6.386], [0.347, 5.81, 5.676], [6.862, 9.781, 9.899], [4.195, 2.248, 6.576], [9.213, 5.822, 5.991], [9.158, 5.789, 7.618], [9.943, 6.814, 12.86], [9.852, 1.128, 6.142], [10.249, 8.429, 12.82], [4.529, 4.79, 12.214], [8.248, 0.815, 6.315], [3.086, 7.684, 8.33], [8.273, 8.459, 6.296], [10.147, 2.132, 8.418], [1.134, 9.266, 12.937], [4.506, 3.283, 9.591], [3.798, 1.894, 9.135], [7.978, 1.278, 12.133], [1.432, 9.883, 14.451], [5.241, 10.191, 11.668], [9.192, 0.903, 23.27], [5.269, 9.739, 23.971], [6.539, 9.519, 19.173], [3.995, 2.597, 25.168], [5.468, 6.06, 23.658], [6.907, 2.485, 18.254], [0.47, 9.734, 21.357], [4.137, 4.021, 20.924], [1.503, 6.864, 21.803], [7.181, 6.711, 22.561], [0.275, 2.97, 19.63], [2.888, 7.622, 24.915], [7.211, 5.976, 20.091], [1.1, 4.273, 23.475], [5.362, 2.527, 23.628], [7.822, 0.86, 24.806], [0.431, 6.269, 23.458], [6.052, 9.257, 21.88], [5.355, 8.418, 16.707], [6.111, 2.174, 16.519], [2.648, 4.276, 24.778], [3.449, 9.577, 25.363], [8.939, 3.67, 22.994], [4.716, 5.963, 21.521], [0.03, 2.471, 23.735], [6.131, 0.556, 20.886], [6.068, 8.008, 24.46], [6.917, 5.847, 25.155], [3.854, 4.18, 23.132], [6.383, 4.245, 23.251], [6.656, 4.273, 16.454], [8.782, 9.381, 24.768], [1.194, 8.217, 24.005], [10.392, 7.397, 20.539], [4.403, 0.304, 19.914], [4.578, 9.615, 18.22], [8.012, 4.957, 21.637], [8.043, 7.481, 24.33], [5.194, 0.583, 17.068], [9.191, 2.53, 25.288], [5.292, 2.426, 21.508], [1.517, 2.606, 25.34], [1.619, 6.031, 25.219], [1.172, 0.614, 23.8], [3.172, 9.359, 21.719], [6.527, 7.835, 20.44], [9.184, 0.9, 17.851], [4.628, 7.93, 19.662], [10.28, 9.71, 23.206], [3.922, 7.65, 23.256], [9.512, 7.838, 22.803], [6.778, 4.646, 18.563], [6.206, 10.417, 25.546], [3.307, 7.512, 21.191], [8.61, 8.326, 20.14], [1.765, 7.979, 19.626], [6.921, 7.047, 15.326], [2.264, 0.373, 21.059], [8.838, 2.297, 19.166], [4.944, 4.36, 19.194], [7.954, 4.173, 24.653], [7.852, 8.708, 16.965], [6.485, 0.798, 23.241], [9.812, 5.698, 21.54], [7.664, 3.552, 20.334], [6.716, 2.612, 25.136], [9.347, 5.906, 24.666], [3.872, 0.8, 23.292], [4.073, 5.888, 25.177], [8.575, 9.692, 18.572], [2.748, 0.996, 24.939], [8.056, 0.742, 20.235], [9.037, 1.972, 14.833], [1.248, 0.783, 15.139], [9.488, 3.332, 15.26], [8.082, 5.272, 15.117], [1.141, 0.071, 12.02], [10.252, 6.191, 18.904], [1.058, 2.204, 21.806], [2.676, 8.958, 17.545], [0.07, 8.938, 18.168], [9.109, 6.034, 16.718], [2.768, 2.33, 20.185], [1.814, 0.957, 16.464], [6.691, 7.71, 16.727], [7.694, 1.516, 15.377], [6.664, 6.656, 17.834], [8.939, 1.931, 13.273], [1.54, 9.103, 18.542], [7.859, 10.141, 12.217], [10.047, 5.228, 17.726], [1.452, 3.091, 20.562], [2.859, 3.598, 14.865], [1.742, 10.49, 19.192], [1.805, 1.882, 14.129], [0.776, 4.679, 17.112], [8.969, 4.167, 18.173], [4.196, 2.86, 16.012], [2.042, 4.478, 20.793]]}, "structure_after_r2SCAN": {"cell_angstrom": [10.5, 10.5, 31.0], "elements": "O O O Si O O O Si Si Si O O O O Si O O O O O O O O O O Si Si O O O Si Si O Si O O Si O O O Si Si Si O Si O O Si O O O O O O O O Si O Si O O Si Si O Si O Si Si O Si O O O Hf O O Hf O O Hf O O O Hf O O Hf Hf Hf O O Hf Hf O O O Hf Hf O O O O O O O Hf O Hf Hf Hf O O O O O O O Hf O O Hf O O Hf O Hf O O O Hf Hf O Hf O O O O O O O O Hf Hf O P P O Po O O O O O O O O P O O O P O P P Po O O O O O O", "tags": "100111011010110110000010100110101110001000001010011100100010110000110111221221111112122221112211212222122111121212221111221121111111212112222121111111111111111111111111111", "positions_angstrom": [[1.029, 2.074, 10.528], [8.244, 7.063, 5.454], [1.873, 1.411, 7.273], [2.33, 6.594, 11.954], [2.404, 8.175, 12.288], [2.496, 6.269, 10.387], [1.326, 9.439, 7.542], [7.25, 6.27, 11.353], [10.006, 2.544, 9.961], [7.905, 9.722, 8.75], [9.819, 6.24, 14.401], [9.821, 8.393, 6.732], [6.6, 7.759, 11.543], [4.457, 3.63, 13.497], [4.308, 3.884, 6.663], [0.872, 6.021, 12.346], [5.728, 2.338, 10.317], [9.495, 9.501, 9.079], [7.973, 9.884, 5.539], [5.726, 4.216, 5.939], [7.394, 2.097, 5.806], [3.8, 10.243, 7.768], [10.464, 0.486, 15.022], [7.485, 3.846, 7.856], [7.442, 5.82, 9.774], [7.238, 3.66, 6.243], [0.405, 1.994, 7.023], [3.59, 5.915, 12.696], [8.722, 6.355, 12.02], [1.698, 5.361, 8.009], [5.195, 1.305, 11.528], [2.68, 9.256, 8.39], [4.113, 4.176, 10.851], [2.088, 0.822, 10.927], [8.859, 1.76, 10.859], [7.784, 0.582, 7.869], [1.443, 4.853, 6.479], [3.001, 4.612, 5.968], [6.177, 5.267, 12.097], [8.394, 4.509, 5.464], [8.338, 4.94, 8.714], [3.43, 1.327, 7.663], [1.965, 6.646, 8.948], [0.536, 7.417, 9.006], [6.676, 9.356, 11.448], [4.382, 4.26, 8.266], [9.399, 4.086, 9.734], [0.031, 8.687, 8.135], [7.431, 8.528, 7.711], [2.349, 10.088, 9.828], [3.523, 1.394, 11.6], [6.528, 1.729, 12.482], [0.649, 3.451, 6.386], [0.347, 5.81, 5.676], [6.878, 9.76, 9.91], [4.195, 2.248, 6.576], [9.213, 5.822, 5.991], [9.158, 5.789, 7.618], [10.03, 6.758, 12.932], [9.852, 1.128, 6.142], [10.385, 8.369, 12.908], [4.628, 4.73, 12.303], [8.248, 0.815, 6.315], [3.086, 7.684, 8.33], [8.273, 8.459, 6.296], [10.147, 2.132, 8.418], [1.293, 9.18, 12.902], [4.551, 3.258, 9.6], [3.798, 1.894, 9.135], [8.063, 1.218, 12.186], [1.837, 9.646, 14.392], [5.297, 10.166, 11.708], [10.132, 0.12, 23.569], [6.208, 8.957, 24.269], [7.379, 8.937, 19.549], [4.934, 1.814, 25.467], [6.407, 5.277, 23.957], [7.82, 1.875, 18.417], [1.416, 9.002, 21.633], [5.04, 3.241, 21.228], [2.372, 6.09, 22.079], [8.124, 5.912, 22.881], [1.214, 2.202, 19.839], [3.828, 6.84, 25.213], [8.015, 5.22, 20.453], [2.04, 3.49, 23.774], [6.301, 1.744, 23.927], [8.761, 0.077, 25.105], [1.37, 5.486, 23.757], [7.024, 8.488, 22.201], [6.136, 7.984, 17.237], [6.611, 1.695, 16.909], [3.587, 3.493, 25.076], [4.388, 8.794, 25.662], [9.883, 2.908, 23.286], [5.594, 5.172, 21.793], [0.969, 1.688, 24.034], [7.138, -0.18, 21.26], [7.007, 7.225, 24.758], [7.856, 5.065, 25.454], [4.794, 3.397, 23.431], [7.322, 3.463, 23.55], [7.291, 3.789, 16.8], [9.722, 8.598, 25.067], [2.133, 7.435, 24.304], [11.268, 6.661, 20.806], [5.321, -0.385, 20.513], [5.232, 9.08, 18.729], [8.928, 4.174, 21.929], [8.982, 6.699, 24.628], [5.704, 0.171, 17.635], [10.13, 1.747, 25.586], [6.287, 1.718, 21.815], [2.456, 1.823, 25.639], [2.558, 5.248, 25.518], [2.112, -0.169, 24.098], [4.019, 8.533, 22.118], [7.4, 7.12, 20.687], [10.007, 0.19, 18.018], [5.458, 7.307, 20.019], [11.219, 8.927, 23.505], [4.861, 6.867, 23.555], [10.453, 7.063, 23.074], [7.643, 3.994, 18.884], [7.145, 9.634, 25.844], [4.189, 6.715, 21.518], [9.458, 7.568, 20.416], [2.678, 7.106, 19.889], [7.443, 6.504, 15.81], [3.256, -0.388, 21.484], [9.752, 1.632, 19.286], [5.83, 3.555, 19.46], [8.894, 3.391, 24.952], [8.659, 8.116, 17.311], [7.425, 0.016, 23.54], [10.694, 4.944, 21.716], [8.637, 2.856, 20.52], [7.655, 1.83, 25.435], [10.286, 5.123, 24.964], [4.811, 0.018, 23.591], [5.012, 5.105, 25.476], [9.435, 9.064, 18.93], [3.687, 0.213, 25.237], [9.049, 0.088, 20.46], [9.342, 1.574, 14.924], [1.583, 0.431, 15.254], [9.895, 2.876, 15.406], [8.603, 4.84, 15.403], [1.218, 0.05, 12.068], [11.148, 5.536, 19.005], [1.934, 1.448, 22.066], [3.46, 8.096, 17.711], [0.972, 8.339, 18.696], [9.94, 5.439, 16.826], [3.678, 1.545, 20.469], [2.028, 0.377, 16.633], [7.424, 7.205, 17.197], [8.051, 1.078, 15.56], [7.482, 6.158, 18.323], [9.044, 1.713, 13.393], [2.484, 8.261, 18.847], [7.923, 10.084, 12.208], [10.88, 4.615, 17.82], [2.358, 2.308, 20.82], [3.271, 3.296, 15.253], [3.079, 9.553, 19.515], [2.179, 1.664, 14.448], [1.604, 4.101, 17.101], [9.875, 3.513, 18.274], [4.772, 2.421, 16.067], [2.941, 3.697, 21.058]]}, "run_times": ["melt and quench of 2 cells with the learned potential PET-MAD, 64 runs (171 atoms): 2,550 to 6,141 s each on 4 vCPUs (AMD EPYC, Intel Xeon).", "r²SCAN relaxation, 126 runs (171 atoms): 370 to 3,231 s each on 16 vCPUs (AMD EPYC, Intel Xeon).", "HSE06 single point, 4 runs (171 atoms): 713 to 1,000 s each on 16 vCPUs (AMD EPYC)."]}